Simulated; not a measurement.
{"formula": "Mg2Ag3Ga8", "space_group": "C2/m", "property": "relaxed structure and formation energy", "method": {"name": "r²SCAN", "program": "dft", "known_error": "On alloys and other crystals with few anions or none in our tests, it missed measured formation enthalpies by 0.05 eV per atom and volumes by 1.5% on average. Its competing phases and elements may have used any of our builds. Put on one zero, their energies agreed within 0.13 meV per atom in nine of ten, but about one magnetic run in fifty ended in another state."}, "notes": ["A learned potential took the relaxation's first steps, and DFT finished it. No distortion of lower symmetry was looked for, except any that an order of spins or orbitals brings, so the crystal may be unstable against one.", "The hull is built from a list of measured and predicted phases of these elements, in the same method. Most of those were relaxed by a learned potential and then loosely by DFT, which in a few left the potential's cell as it was.", "In our tests the cohesive energies of 22 transition metals missed by 0.4 eV per atom on average, and a compound carries its elements' errors in proportion.", "The states at the Fermi level are averaged over about 0.1 eV.", "A label such as Ag1 counts that element's sites, in the structure's order.", "The formation energy is relative to hcp Mg, fcc Ag and α-Ga.", "Our list of phases has no other structure of this formula, so none was compared."], "values": {"formation_energy_eV_per_atom": 0.046, "energy_above_hull_meV_per_atom": 125, "cohesive_energy_eV_per_atom": 2.63, "band_gap_eV": 0.0, "states_at_fermi_level_per_eV_per_atom": 0.32, "unenhanced_sommerfeld_coefficient_mJ_per_K2_per_mol_of_atoms": 0.75, "density_g_per_cm3": 6.25, "volume_Å3_per_atom": 19.02, "magnetic_order": "none", "dimensions_of_bonding": 3, "is_polar": false, "nearest_neighbours_Å": {"Ga–Ga": 2.51, "Ag–Ga": 2.64, "Mg–Ga": 2.74}, "neighbours": {"Mg": "8 Ga at 2.74 to 3.05 Å, 1 Mg at 3.34 Å and 2 Ag at 3.39 Å", "Ag1": "6 Ga (4 at 2.68 and 2 at 2.94 Å) and 4 Ag at 3.09 Å", "Ag2": "6 Ga (2 at 2.64, 2 at 2.73 and 2 at 2.79 Å), 3 Ag (1 at 2.89 and 2 at 3.09 Å) and 2 Mg at 3.39 Å", "Ga1": "7 Ga (3 at 2.68 to 2.90 and 4 at 3.27 to 3.36 Å), 3 Ag (2 at 2.79 and 1 at 2.94 Å) and 1 Mg at 3.00 Å", "Ga2": "4 Ga (1 at 2.68, 2 at 2.69 and 1 at 2.80 Å), 2 Ag at 2.73 Å and 3 Mg (1 at 2.74, 1 at 2.76 and 1 at 2.86 Å)", "Ga3": "6 Ga (4 at 2.51 to 2.90 and 2 at 3.27 to 3.36 Å), 2 Ag at 2.64 and 2.68 Å and 2 Mg at 2.89 and 3.05 Å"}, "lowest_mixture_of_other_formulas": [{"formula": "Mg2Ga5", "space_group": "I4/mmm", "share_of_atoms": 0.538, "formation_energy_eV_per_atom": -0.137, "structure_is_from": "the Materials Project"}, {"formula": "Ag3Ga", "space_group": "R3", "share_of_atoms": 0.308, "formation_energy_eV_per_atom": -0.014, "structure_is_by_analogy": true}, {"formula": "Ga", "share_of_atoms": 0.154}], "energy_above_that_mixture_meV_per_atom": 125}, "structure": {"cell": {"a": 12.033, "b": 7.591, "c": 5.459, "beta": 97.4}, "sites": [["Mg", "4i", 0.3763, 0, 0.8208], ["Ag", "2a", 0, 0, 0], ["Ag", "4h", 0, 0.1904, 0.5], ["Ga", "4i", 0.188, 0, 0.4021], ["Ga", "4i", 0.4037, 0, 0.3265], ["Ga", "8j", 0.1698, 0.1858, 0.8589]], "relaxed_in": "r²SCAN", "before_relaxation": {"source": "a calculated one from the Alexandria database", "space_group": "C2/m", "cell": {"a": 12.381, "b": 7.574, "c": 5.474, "beta": 95.86}, "sites": [["Mg", "4i", 0.3763, 0, 0.8148], ["Ag", "2a", 0, 0, 0], ["Ag", "4h", 0, 0.1924, 0.5], ["Ga", "4i", 0.1858, 0, 0.3756], ["Ga", "4i", 0.4024, 0, 0.3193], ["Ga", "8j", 0.1724, 0.1838, 0.8526]]}}, "notes_on_the_results": {"notes": ["No moments survive from a start with parallel spins."]}, "run_times": {"relaxation_and_ground_state": ["The learned potential PET-MAD, first guess at the structure, which DFT may not use (13 atoms): 13 s on 4 vCPUs (Intel Xeon).", "r²SCAN single point, 2 runs (13 atoms): 19 s (147 k-points, light settings) and 26 s (45 k-points, spin-polarised) on 4 vCPUs (Intel Xeon).", "r²SCAN single point, 2 runs (13 atoms): 7 s (147 k-points, spin-polarised, light settings) and 15 s (384 k-points) on 16 vCPUs (Intel Xeon).", "r²SCAN relaxation, 2 runs (13 atoms, 7 steps): 29 s (150 k-points) and 56 s (384 k-points) on 16 vCPUs (Intel Xeon).", "r²SCAN single point with band energies (13 atoms, 192 k-points, bands at 257 k-points): 24 s on 16 vCPUs (Intel Xeon).", "Together these used 39 vCPU-minutes."]}}